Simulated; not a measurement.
{"formula": "Sc5ZrPt4", "space_group": "P4/mmm", "property": "Bader charges", "method": {"name": "r²SCAN, with Bader's analysis of the density", "program": "our DFT code", "known_error": "In our tests on over 100 crystals, our DFT code's and VASP's mean charges of an element differed by 0.01 e in the median, and by about 0.3 e at most, in perchlorates, where our DFT code's match a calculation with all the electrons."}, "notes": ["Sites are numbered by element in the order of the structure's list, and are given only where an element's atoms differ by 0.05 e or more.", "A Bader charge is not an oxidation state: in a salt it's usually smaller, and in an alloy it also counts how the atoms share the space.", "Our own script averages the atoms' charges, and gives any maximum of the density on a bond between two like atoms of a non-metal or metalloid to those atoms.", "Electrons between the atoms, as in an electride, count as an atom's unless the density has a maximum there.", "The values leave out spin–orbit coupling."], "values": {"mean_charges_e": {"Sc": 1.57, "Zr": -0.73, "Pt": -1.78}, "charges_of_unlike_sites_e": {"Sc1": 1.69, "Sc2": 1.68, "Sc3": 1.39, "Pt1": -1.69, "Pt2": -1.86}, "mean_basin_volumes_Å3": {"Sc": 10.9, "Zr": 30.2, "Pt": 26.1}}, "structure": {"cell": {"a": 3.288, "c": 17.484}, "sites": [["Sc", "1a", 0, 0, 0], ["Sc", "2g", 0, 0, 0.1881], ["Sc", "2g", 0, 0, 0.3732], ["Zr", "1d", 0.5, 0.5, 0.5], ["Pt", "2h", 0.5, 0.5, 0.0946], ["Pt", "2h", 0.5, 0.5, 0.2812]], "relaxed_in": "r²SCAN", "starting_structure": "a calculated one from the Alexandria database"}, "ground_state": {"method": "r²SCAN", "program": "our DFT code", "energy_above_hull_meV_per_atom": 94, "magnetic_order": "none"}, "run_times": {"this_property": ["Our DFT code, r²SCAN single point with Bader charges (10 atoms, 512 k-points): 38 s on 4 vCPUs (Intel Xeon)."]}}